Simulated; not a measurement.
{"formula": "CuHPO3·2H2O", "space_group": "P2_12_12_1", "property": "effective masses", "method": {"name": "r²SCAN without spin–orbit coupling or phonons, as the bare bands' conductivity masses, averaged over each edge's carriers at 300 K", "program": "The DFT code and BoltzTraP2 26.3.1"}, "notes": ["A carrier's mass is the harmonic mean over directions.", "The distance to the next band is the least at one k-point, among the states within 0.1 eV of the edge.", "The moments are held in their order, which a real crystal may have lost at 300 K. Another order, even of nearly the same energy, can halve or double a heavy mass.", "Values are capped at 50 mₑ. A heavier mass is only rough, and the interpolation's noise can make it far too light.", "Coordinates of k are in the reciprocal axes of the conventional cell.", "The remaining notes are on the crystal's structure and ground state.", "r²SCAN binds monovalent Cu in oxides too weakly against divalent Cu and the metal, by about 0.1 eV for each Cu atom in our test against measurement. So it makes Cu₂O unstable against CuO and Cu, though the real one is stable.", "r²SCAN can choose the wrong magnetic order, or give one to a crystal that really has none."], "caution": "Some of these results are doubtful; see the notes after them.", "values": {"electron_mass_mₑ": 12, "electron_masses_by_direction_mₑ": {"along c": 5.4, "along a": 29, "along b": 43}, "electron_density_of_states_mass_mₑ": 12, "effective_density_of_conduction_states_at_300_K_per_cm3": 9.8e+20, "conduction_bottom_at": "zone-boundary point k = (0.5, 0.5, 0)", "distance_to_the_next_conduction_band_of_its_spin_eV": 0.0, "hole_mass_mₑ": 9.4, "hole_masses_by_direction_mₑ": {"along c": 3.3, "along a": "over 50", "along b": "over 50"}, "hole_density_of_states_mass_mₑ": 13, "effective_density_of_valence_states_at_300_K_per_cm3": 1.2e+21, "valence_top_at": "Γ", "distance_to_the_next_valence_band_of_its_spin_eV": 0.06}, "structure": {"cell": {"a": 6.651, "b": 7.34, "c": 8.958}, "sites": [["Cu", "4a", 0.2306, 0.031, 0.4041], ["H", "4a", 0.0167, 0.4422, 0.3422], ["H", "4a", 0.062, 0.6449, 0.3245], ["H", "4a", 0.139, 0.692, 0.6133], ["H", "4a", 0.1208, 0.3128, 0.5591], ["H", "4a", 0.1862, 0.6321, 0.9635], ["P", "4a", 0.0111, 0.3175, 0.8523], ["O", "4a", 0.0012, 0.9722, 0.5327], ["O", "4a", 0.023, 0.8863, 0.8079], ["O", "4a", 0.0471, 0.056, 0.1862], ["O", "4a", 0.193, 0.2888, 0.4635], ["O", "4a", 0.2165, 0.2233, 0.8578]], "relaxed_in": "r²SCAN", "starting_structure": "a measured one from the Crystallography Open Database"}, "ground_state": {"method": "r²SCAN", "program": "dft", "energy_above_hull_meV_per_atom": 114, "magnetic_order": "antiferromagnetic"}, "notes_on_the_results": {"notes": ["Holes, whose edge lies at Γ: 3.26 mₑ along c, 100 along a and over 920 along b, with a harmonic mean of 9.44. Their density-of-states mass, with all bands and valleys, is 13.1 mₑ. At the edge's own wavevector, the next band of its spin lies 0.31 eV lower. Among the states within 0.1 eV of the edge, that vertical distance falls to about 0.06 eV.", "HSE06 puts the conduction bottom at zone-boundary point k = (0.5, 0, 0), so the electrons' masses may differ from these.", "HSE06 puts the valence top at zone-boundary point k = (0.5, 0, 0), so the holes' masses may differ from these.", "The gap of these bands, 1.68 eV, is well under HSE06's, 4.39, but HSE06 can overstate the gaps of such compounds, so either may be the nearer.", "The remaining notes are on the crystal's structure and ground state.", "Without a U, the gap in r²SCAN of a compound with moments on an open d shell can be several times too narrow."], "on_the_method": {"known_error": "We have no test on magnets or on bands as narrow as its electrons' and holes', whose masses depend strongly on the functional, and whose real carriers often hop as small polarons."}}, "run_times": {"this_property": ["r²SCAN single point with band energies, 6 runs (48 atoms, 96 k-points, spin-polarised): from 38 s (bands at 1 k-point) to 3.0 min (bands at 320 k-points) on 16 vCPUs (AMD EPYC), summing to 12 min.", "BoltzTraP2, band interpolation and Boltzmann transport (48 atoms, 12 bands, 480 irreducible k-points): 6 s on 4 vCPUs (AMD EPYC).", "Together these used 3.3 vCPU-hours."]}}